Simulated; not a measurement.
{"material": "amorphous Hf₀.₆Ti₀.₄O₂ on 4H-SiC", "family": "amorphous insulators on GaN and silicon carbide", "design": {"channel": "4H-SiC", "host": "Hf", "guest": "Ti", "share": 0.4, "nitrogen": 0}, "what": "one cell of amorphous Hf₀.₆Ti₀.₄O₂", "formula": "Hf21Ti14O70", "method": "Quenched from the melt with the learned potential PET-MAD, which also gave the vibrations, and relaxed with its cell in r²SCAN (our DFT code). The gap with vibrations is from one snapshot, so its difference from the gap at rest is noisy. A gap is at Γ. It passes over one filled level for every 20 anions, and up to as many empty ones that are spread over fewer than ten atoms. The optical permittivity is from r²SCAN in VASP.", "check_against_measurements": {"summary": "Barriers for holes were compared with 18 photoemission values from three groups, mostly of simple oxides on GaN. A change of insulator within one group's values was 0.63 eV off, against 1.03 eV for predicting no change, but among the metal oxides alone it was hardly better than predicting no change. Barriers for electrons failed the same check (1.6 eV off, no better than no change), and oxynitrides, the interface's own dipole and the other properties are unchecked.", "properties": {"barrier for holes": {"bar": "missed, with an error in a change of 0.63 eV, where 0.5 was allowed and predicting no change gives 1.03", "least_change_taken_as_resolved": "0.65 eV"}}, "failed": {"barrier for electrons": "an error in a change of 1.63 eV, against a bar of 0.50 and 1.60 for predicting no change"}}, "known_limit": "Against 12 measured cases on GaN and SiC, ten of this method's conduction edges were within about 0.8 eV, as often high as low. MgO's was about 3 eV too low, and that of an oxide of Al and Ti 1.5 eV too high. So a change in the barrier for electrons between insulators was no better than predicting none.", "caveats": ["By our own rule, a cell is partly crystallised if its cations' strongest Bragg peak is over half a perfect crystal's. Glassy ones have 0.15 to 0.4 of it, and some lie between.", "The hybrid's gaps of these glasses can miss those of real films by about 2 eV either way. Silica's is 9.9 eV against a measured 8.9 (Afanas'ev and Stesmans, 2000), and MgO's barriers on GaN are 2.3 eV for holes and 0.1 for electrons, against a measured 1.2 and 2.8 (Supardan and colleagues, 2019)."], "quench_ps": 13.8, "partly_crystallised": false, "density_g_cm3": 6.962, "optical_permittivity_zz": 4.554, "gap_ev": {"r2scan": 3.625, "hse06": 4.744, "dielectric_dependent_pbe0": 5.216, "dielectric_dependent_pbe0_with_vibrations": 4.905}, "cations": {"Hf": {"anions_around": 6.667, "median_bond_angstrom": 2.13}, "Ti": {"anions_around": 5.429, "median_bond_angstrom": 1.936}}, "largest_force_left_ev_angstrom": 0.024, "structure_from_learned_potential": {"lattice_angstrom": [[10.964, 0.0, 0.0], [0.0, 10.964, 0.0], [0.0, 0.0, 10.964]], "sites_fractional": [["O", 0.0503, 0.6117, 0.475], ["Hf", 0.2851, 0.1316, 0.147], ["Ti", 0.595, 0.6303, 0.8948], ["O", 0.4271, 0.4428, 0.5994], ["Hf", 0.9881, 0.0061, 0.4534], ["Hf", 0.1602, 0.2372, 0.6946], ["O", 0.9646, 0.6028, 0.2362], ["O", 0.6016, 0.0478, 0.378], ["O", 0.6395, 0.0465, 0.9686], ["O", 0.8249, 0.0949, 0.4307], ["O", 0.7258, 0.5414, 0.9671], ["O", 0.9958, 0.8726, 0.314], ["O", 0.916, 0.9484, 0.6139], ["Ti", 0.464, 0.2854, 0.5697], ["O", 0.8211, 0.6816, 0.5203], ["Ti", 0.8151, 0.4871, 0.8084], ["Hf", 0.8672, 0.5111, 0.0928], ["Ti", 0.0778, 0.0316, 0.0122], ["Hf", 0.6247, 0.7032, 0.1886], ["Hf", 0.2941, 0.0208, 0.5435], ["O", 0.7083, 0.2604, 0.2623], ["O", 0.9089, 0.4951, 0.6715], ["O", 0.0677, 0.1899, 0.0558], ["O", 0.9773, 0.8812, 0.0494], ["O", 0.6259, 0.2223, 0.6052], ["Hf", 0.3084, 0.6869, 0.0655], ["Ti", 0.9175, 0.2569, 0.9963], ["O", 0.3681, 0.791, 0.2313], ["O", 0.4582, 0.2643, 0.7508], ["Ti", 0.4147, 0.575, 0.6913], ["O", 0.7356, 0.6428, 0.7664], ["O", 0.331, 0.5085, 0.0064], ["O", 0.4644, 0.0918, 0.1523], ["O", 0.4789, 0.0332, 0.5889], ["O", 0.3188, 0.2837, 0.0412], ["Ti", 0.8955, 0.5361, 0.513], ["O", 0.1426, 0.7408, 0.175], ["Hf", 0.3607, 0.4115, 0.1657], ["Ti", 0.4291, 0.6957, 0.3917], ["O", 0.7882, 0.4411, 0.4315], ["O", 0.8577, 0.8701, 0.842], ["O", 0.2913, 0.8521, 0.6655], ["O", 0.1152, 0.1121, 0.5285], ["Ti", 0.1223, 0.5779, 0.3137], ["Hf", 0.0233, 0.7704, 0.8877], ["O", 0.157, 0.9904, 0.1644], ["O", 0.5253, 0.2633, 0.954], ["O", 0.7128, 0.3746, 0.7693], ["O", 0.5783, 0.7832, 0.3448], ["Hf", 0.786, 0.9289, 0.0231], ["O", 0.2447, 0.063, 0.9695], ["O", 0.0183, 0.1606, 0.326], ["O", 0.5157, 0.3276, 0.4183], ["O", 0.536, 0.365, 0.167], ["O", 0.2762, 0.2765, 0.2673], ["Hf", 0.4903, 0.9497, 0.2889], ["O", 0.374, 0.8608, 0.0034], ["Hf", 0.4867, 0.8482, 0.6403], ["Ti", 0.385, 0.3571, 0.8908], ["O", 0.9264, 0.412, 0.928], ["O", 0.2029, 0.7493, 0.9169], ["O", 0.4954, 0.715, 0.7761], ["Hf", 0.6359, 0.4215, 0.3272], ["O", 0.2549, 0.6068, 0.6827], ["O", 0.9001, 0.33, 0.1491], ["O", 0.6691, 0.8799, 0.6147], ["O", 0.4724, 0.6736, 0.5536], ["O", 0.1502, 0.893, 0.482], ["O", 0.2543, 0.0753, 0.7179], ["O", 0.4662, 0.9498, 0.81], ["Hf", 0.1522, 0.2662, 0.4112], ["Ti", 0.5308, 0.911, 0.9643], ["Hf", 0.6325, 0.2191, 0.8055], ["O", 0.3085, 0.0309, 0.3277], ["O", 0.7254, 0.5473, 0.2058], ["O", 0.488, 0.5006, 0.8367], ["O", 0.7582, 0.0887, 0.7374], ["O", 0.9587, 0.6468, 0.0033], ["O", 0.0956, 0.423, 0.3296], ["O", 0.9034, 0.0728, 0.9481], ["O", 0.012, 0.7345, 0.7048], ["O", 0.5086, 0.658, 0.0493], ["O", 0.7972, 0.7807, 0.1516], ["Hf", 0.1589, 0.7205, 0.5849], ["Hf", 0.6142, 0.2026, 0.1005], ["Hf", 0.2081, 0.8662, 0.3011], ["Ti", 0.9665, 0.7691, 0.1843], ["O", 0.8064, 0.0674, 0.1636], ["O", 0.7495, 0.2486, 0.9773], ["O", 0.0838, 0.9491, 0.8483], ["O", 0.655, 0.8052, 0.9349], ["O", 0.1068, 0.3491, 0.563], ["O", 0.248, 0.6885, 0.4109], ["Hf", 0.2794, 0.9295, 0.8453], ["Hf", 0.8165, 0.78, 0.6698], ["O", 0.5931, 0.8905, 0.1383], ["O", 0.0007, 0.1826, 0.7647], ["Hf", 0.6702, 0.0607, 0.5426], ["O", 0.5053, 0.5699, 0.3038], ["Ti", 0.8522, 0.1773, 0.2728], ["Ti", 0.9135, 0.0414, 0.7725], ["O", 0.3103, 0.2159, 0.5269], ["O", 0.2663, 0.5591, 0.218], ["O", 0.4017, 0.8704, 0.4547], ["O", 0.2437, 0.3464, 0.8104]]}, "structure_after_r2scan": {"lattice_angstrom": [[11.038, -0.042, -0.082], [-0.042, 11.025, 0.082], [-0.082, 0.082, 10.857]], "sites_fractional": [["O", 0.0517, 0.6111, 0.4752], ["Hf", 0.2871, 0.1318, 0.1473], ["Ti", 0.5945, 0.6288, 0.8951], ["O", 0.4077, 0.4417, 0.6003], ["Hf", 0.9894, 0.0047, 0.4526], ["Hf", 0.1643, 0.234, 0.6942], ["O", 0.9645, 0.602, 0.2387], ["O", 0.5993, 0.0509, 0.3763], ["O", 0.6395, 0.0426, 0.9662], ["O", 0.8239, 0.0892, 0.4322], ["O", 0.727, 0.5388, 0.9654], ["O", 0.9977, 0.8712, 0.3149], ["O", 0.9171, 0.9482, 0.6142], ["Ti", 0.4605, 0.2894, 0.5673], ["O", 0.8233, 0.6888, 0.5153], ["Ti", 0.8116, 0.488, 0.8065], ["Hf", 0.8671, 0.5109, 0.093], ["Ti", 0.0785, 0.0327, 0.011], ["Hf", 0.6269, 0.7058, 0.1913], ["Hf", 0.296, 0.02, 0.543], ["O", 0.7072, 0.2609, 0.2653], ["O", 0.9069, 0.5007, 0.671], ["O", 0.0684, 0.1911, 0.0519], ["O", 0.9782, 0.8819, 0.0502], ["O", 0.6207, 0.2219, 0.6001], ["Hf", 0.3096, 0.6862, 0.0685], ["Ti", 0.9156, 0.2572, 0.9992], ["O", 0.3664, 0.7905, 0.2329], ["O", 0.4598, 0.2666, 0.7479], ["Ti", 0.4107, 0.573, 0.6911], ["O", 0.7321, 0.644, 0.7645], ["O", 0.3325, 0.51, 0.0105], ["O", 0.4646, 0.0911, 0.1509], ["O", 0.4795, 0.0293, 0.5887], ["O", 0.3232, 0.2852, 0.0429], ["Ti", 0.8944, 0.5431, 0.5106], ["O", 0.1422, 0.7379, 0.1779], ["Hf", 0.3635, 0.4118, 0.17], ["Ti", 0.4282, 0.6931, 0.3898], ["O", 0.7888, 0.4443, 0.4313], ["O", 0.8582, 0.8708, 0.8407], ["O", 0.2919, 0.8517, 0.6671], ["O", 0.1182, 0.1095, 0.5262], ["Ti", 0.1254, 0.579, 0.3148], ["Hf", 0.0239, 0.772, 0.8892], ["O", 0.1569, 0.9908, 0.1645], ["O", 0.5257, 0.2579, 0.9519], ["O", 0.7086, 0.3767, 0.7648], ["O", 0.5764, 0.783, 0.3477], ["Hf", 0.7872, 0.9298, 0.0202], ["O", 0.2448, 0.0637, 0.9696], ["O", 0.0135, 0.1605, 0.3261], ["O", 0.5107, 0.3448, 0.4178], ["O", 0.5376, 0.3638, 0.164], ["O", 0.2758, 0.2746, 0.2672], ["Hf", 0.4902, 0.9486, 0.2892], ["O", 0.3751, 0.8606, 0.0054], ["Hf", 0.4861, 0.8456, 0.6405], ["Ti", 0.3875, 0.3559, 0.892], ["O", 0.9228, 0.4115, 0.9276], ["O", 0.2016, 0.7503, 0.9204], ["O", 0.4945, 0.7136, 0.7792], ["Hf", 0.6389, 0.4236, 0.3229], ["O", 0.2535, 0.6096, 0.6893], ["O", 0.899, 0.3296, 0.1503], ["O", 0.6679, 0.8797, 0.6164], ["O", 0.4719, 0.6713, 0.5553], ["O", 0.1512, 0.8927, 0.483], ["O", 0.2585, 0.0743, 0.7178], ["O", 0.4655, 0.9461, 0.8098], ["Hf", 0.1507, 0.2659, 0.4081], ["Ti", 0.5327, 0.9056, 0.9644], ["Hf", 0.6329, 0.2191, 0.8032], ["O", 0.3105, 0.0285, 0.3266], ["O", 0.727, 0.5496, 0.2039], ["O", 0.4891, 0.499, 0.8373], ["O", 0.7594, 0.0926, 0.733], ["O", 0.9554, 0.6488, 0.0047], ["O", 0.0991, 0.4239, 0.3263], ["O", 0.9035, 0.0725, 0.9465], ["O", 0.012, 0.7355, 0.7056], ["O", 0.5109, 0.6603, 0.0495], ["O", 0.7981, 0.7849, 0.1547], ["Hf", 0.1581, 0.7215, 0.5877], ["Hf", 0.6144, 0.1998, 0.1008], ["Hf", 0.2085, 0.8653, 0.302], ["Ti", 0.9654, 0.768, 0.1856], ["O", 0.8009, 0.0694, 0.1623], ["O", 0.7481, 0.2456, 0.9758], ["O", 0.0843, 0.9498, 0.8484], ["O", 0.6591, 0.8038, 0.9382], ["O", 0.1109, 0.3456, 0.5614], ["O", 0.2481, 0.6888, 0.4151], ["Hf", 0.2799, 0.9298, 0.847], ["Hf", 0.8155, 0.7806, 0.6693], ["O", 0.5916, 0.8894, 0.1404], ["O", 0.0053, 0.1786, 0.7599], ["Hf", 0.6675, 0.0609, 0.5438], ["O", 0.5102, 0.5731, 0.3006], ["Ti", 0.8471, 0.1745, 0.2764], ["Ti", 0.9135, 0.0417, 0.7697], ["O", 0.3118, 0.2141, 0.5225], ["O", 0.2733, 0.5604, 0.2247], ["O", 0.4017, 0.8673, 0.4544], ["O", 0.2462, 0.344, 0.811]]}, "run_times": ["r²SCAN and HSE06 on the channel's crystal in our DFT code (8 atoms): 8 s on 16 vCPUs (Intel Xeon).", "melt, quench and vibrations of the glass with PET-MAD, 6 runs (105 atoms): 1,919 to 3,175 s each on 4 vCPUs (AMD EPYC).", "r²SCAN relaxation of the glass in our DFT code, 6 runs (105 atoms): 136 to 359 s each on 16 vCPUs (AMD EPYC).", "levels of the glass in our DFT code, once with HSE06 and twice with dielectric-dependent PBE0, 6 runs (105 atoms): 445 to 846 s each on 16 vCPUs (AMD EPYC, Intel Xeon).", "melt and quench of the insulator on the channel with PET-MAD, 10 runs (270 atoms): 903 to 2,953 s each on 16 vCPUs (AMD EPYC, Intel Xeon).", "r²SCAN relaxation of the stack in our DFT code, 10 runs (366 atoms): 216 to 554 s each on 16 vCPUs (AMD EPYC, Intel Xeon)."]}